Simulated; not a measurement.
{"formula": "NbVMn4", "space_group": "F-43m", "property": "magnetic ground state among collinear orders", "method": {"name": "r²SCAN", "program": "dft", "known_error": "On metals of V to Ni other than oxides and halides in our tests, it told rightly whether a magnet has a net moment or is an antiferromagnet in 82 of 96, made strong magnets' net moments 14% too large on average, and gave moments to 13 of 22 that have no magnetic order. Its competing phases and elements may have used any of our builds. Put on one zero, their energies agreed within 0.13 meV per atom in nine of ten, but about one magnetic run in fifty ended in another state."}, "notes": ["The moments are spins alone, and a site's is that within a sphere whose radius is about 0.4 of its atom's shortest bond.", "Plain r²SCAN's moments in the antiferromagnetic metals that we tested were about right where the measured ones are large, but 1 to 2 μB too high where those are about 2 μB or less. Plain r²SCAN also gives moments, small or large, to many metals that have no magnetic order."], "caution": "Some of these results are doubtful; see the notes after them.", "values": {"magnetic_order": "antiferromagnetic", "kind_of_order_is_decided_in_this_method": true, "net_moment_μB_per_formula_unit": 0.0, "site_moments_μB": {"V": [1.94, -1.94], "Mn": [2.63, -2.63]}, "list_of_orders": [{"order": "the ground state's order (spins opposed in 1/3 of the Mn–Mn pairs at 2.41 Å, 2/3 of the Mn–V pairs at 2.83 Å and 2/3 of the Mn–Mn pairs at 4.18 Å)", "energy_meV_per_magnetic_atom": -25}, {"order": "spins opposed in 2/3 of the Mn–Mn pairs at 2.41 Å, half of the Mn–V pairs at 2.83 Å and 2/3 of the Mn–Mn pairs at 4.18 Å (1.4 μB on V)", "energy_meV_per_magnetic_atom": -14.4}, {"order": "spins opposed in half of the Mn–Mn pairs at 2.41 Å, 3/4 of the Mn–V pairs at 2.83 Å and half of the Mn–Mn pairs at 4.18 Å", "energy_meV_per_magnetic_atom": -10.4}, {"order": "Mn opposed to V (spins opposed in none of the Mn–Mn pairs at 2.41 Å, all of the Mn–V pairs at 2.83 Å and none of the Mn–Mn pairs at 4.18 Å)", "energy_meV_per_magnetic_atom": 0}]}, "structure": {"cell": {"a": 6.918}, "sites": [["Nb", "4a", 0, 0, 0], ["V", "4c", 0.25, 0.25, 0.25], ["Mn", "16e", 0.6239, 0.6239, 0.6239]], "relaxed_in": "r²SCAN", "starting_structure": "a calculated one from the Alexandria database"}, "ground_state": {"method": "r²SCAN", "program": "dft", "energy_above_hull_meV_per_atom": 148}, "notes_on_the_results": {"notes": ["By their coarse meshes of k-points, the list's energies can be several meV off.", "Spins are opposed in 2/3 of the Mn–Mn pairs at 2.43 Å and in none at 2.47 Å.", "This is the lowest state found from 18 collinear starts. The list's distances and energies, per V or Mn atom, are from rougher runs with fewer k-points, on the structure relaxed from parallel spins. With the two compared states relaxed and with the full k-points, this state lies 43 meV per V or Mn atom below the state that parallel spins led to. Some spins of a parallel start turned over by themselves, so there is no relaxed parallel state to compare with. The list leaves out further states, from +6.8 up.", "In its magnetic order, a distortion shifts atoms by up to 0.04 Å, which is averaged out in the structure that is given."]}}